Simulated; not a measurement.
{"formula": "ScFe4Zn", "space_group": "F-43m", "property": "Bader charges", "method": {"name": "r²SCAN, with Bader's analysis of the density", "program": "our DFT code", "known_error": "In our tests on over 100 crystals, our DFT code's and VASP's mean charges of an element differed by 0.01 e in the median, and by about 0.3 e at most, in perchlorates, where our DFT code's match a calculation with all the electrons."}, "notes": ["A Bader charge is not an oxidation state: in a salt it's usually smaller, and in an alloy it also counts how the atoms share the space.", "Our own script averages the atoms' charges, and gives any maximum of the density on a bond between two like atoms of a non-metal or metalloid to those atoms.", "Electrons between the atoms, as in an electride, count as an atom's unless the density has a maximum there.", "The remaining notes are on the crystal's structure and ground state.", "r²SCAN puts the magnetic metals Cr, Fe and Co too low in energy beside many of their compounds, so one that has been made can seem unstable, most of all where that element is among its competing phases.", "r²SCAN can give a metal moments that are too large, or that the real one lacks, and can choose the wrong order."], "values": {"mean_charges_e": {"Sc": 1.51, "Fe": -0.35, "Zn": -0.12}, "mean_basin_volumes_Å3": {"Sc": 10.6, "Fe": 14.3, "Zn": 15.4}}, "structure": {"cell": {"a": 6.929}, "sites": [["Sc", "4a", 0, 0, 0], ["Fe", "16e", 0.6256, 0.6256, 0.6256], ["Zn", "4c", 0.25, 0.25, 0.25]], "relaxed_in": "r²SCAN", "starting_structure": "a calculated one from the Alexandria database"}, "ground_state": {"method": "r²SCAN", "program": "our DFT code", "energy_above_hull_meV_per_atom": 113, "magnetic_order": "ferromagnetic"}, "run_times": {"this_property": ["Our DFT code, r²SCAN single point with Bader charges (6 atoms, 1,024 k-points, spin-polarised): 40 s on 4 vCPUs (AMD EPYC)."]}}